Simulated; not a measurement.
{"formula": "CdGeBi2", "space_group": "I-42d", "property": "relaxed structure and formation energy", "method": {"name": "r²SCAN+rVV10", "program": "dft"}, "notes": ["A learned potential took the relaxation's first steps, and DFT finished it. No distortion of lower symmetry was looked for, except any that an order of spins or orbitals brings, so the crystal may be unstable against one.", "The hull is built from a list of measured and predicted phases of these elements, in the same method. Most of those were relaxed by a learned potential and then loosely by DFT, which in a few left the potential's cell as it was.", "Without spin–orbit coupling, which lowers free atoms of Tl, Pb, Bi and Po, the cohesive energy is too high.", "The states at the Fermi level are averaged over about 0.1 eV.", "The formation energy is relative to hcp Cd, diamond Ge and rhombohedral Bi.", "Our list of phases has no other structure of this formula, so none was compared."], "values": {"formation_energy_eV_per_atom": 0.167, "energy_above_hull_meV_per_atom": 167, "cohesive_energy_eV_per_atom": 2.45, "band_gap_eV": 0.0, "states_at_fermi_level_per_eV_per_atom": 0.07, "unenhanced_sommerfeld_coefficient_mJ_per_K2_per_mol_of_atoms": 0.15, "density_g_per_cm3": 7.32, "volume_Å3_per_atom": 34.19, "magnetic_order": "none", "formation_energy_with_spin_orbit_eV_per_atom": 0.173, "band_gap_with_spin_orbit_eV": 0.0, "states_at_fermi_level_with_spin_orbit_per_eV_per_atom": null, "dimensions_of_bonding": 3, "is_polar": false, "nearest_neighbours_Å": {"Ge–Bi": 2.75, "Cd–Bi": 2.88}, "neighbours": {"Cd": "4 Bi at 2.88 Å [tetrahedron, angles 107 to 114°]", "Ge": "4 Bi at 2.75 Å [tetrahedron]", "Bi": "2 Ge at 2.75 Å and 2 Cd at 2.88 Å"}, "lowest_mixture_of_other_formulas": [{"formula": "Bi", "share_of_atoms": 0.5}, {"formula": "Cd", "share_of_atoms": 0.25}, {"formula": "Ge", "share_of_atoms": 0.25}], "energy_above_that_mixture_meV_per_atom": 167}, "structure": {"cell": {"a": 6.588, "c": 12.605}, "sites": [["Cd", "4a", 0, 0, 0], ["Ge", "4b", 0, 0, 0.5], ["Bi", "8d", 0.2674, 0.25, 0.125]], "relaxed_in": "r²SCAN+rVV10", "before_relaxation": {"source": "a calculated one from the Alexandria database", "space_group": "I-42d", "cell": {"a": 6.708, "c": 12.856}, "sites": [["Cd", "4a", 0, 0, 0], ["Ge", "4b", 0, 0, 0.5], ["Bi", "8d", 0.2674, 0.25, 0.125]]}}, "notes_on_the_results": {"notes": ["The values with spin–orbit coupling rest on a further run, with no atom moved. All the others leave it out. Its states at the Fermi level have no value with spin–orbit coupling, since the further runs, on their own k-points, don't agree well enough with the ground state.", "The relaxed crystal is itself among the listed phases, one built by analogy with a form of CdGeAs₂.", "No moments survive from a start with parallel spins.", "It has no gap, as the valence and conduction bands overlap, by at least 0.21 eV.", "With spin–orbit coupling it has no gap, as the valence and conduction bands overlap by at least 0.57 eV. Without it there is none, as they overlap by at least 0.21 eV. The two overlaps come from different k-points, so a change in them needn't all be the coupling's."], "on_the_method": {"known_error": "On compounds with a large volume per atom in our tests, it missed measured formation enthalpies by 0.06 eV per atom and volumes by 1.7% on average. Its competing phases and elements may have used any of our builds. Put on one zero, their energies agreed within 0.13 meV per atom in nine of ten, but about one magnetic run in fifty ended in another state."}}, "run_times": {"relaxation_and_ground_state": ["The learned potential PET-MAD, first guess at the structure, which DFT may not use (8 atoms): 11 s on 4 vCPUs (AMD EPYC).", "r²SCAN+rVV10 single point, 5 runs (8 atoms): from 10 s (128 k-points) to 21 s (392 k-points) on 4 vCPUs (AMD EPYC), summing to 70 s.", "r²SCAN+rVV10 relaxation (8 atoms, 147 k-points, 5 steps): 9 s on 16 vCPUs (AMD EPYC).", "r²SCAN+rVV10 single point with band energies, 3 runs (8 atoms, 200 k-points): from 13 s (bands at 91 k-points) to 24 s (bands at 280 k-points) on 16 vCPUs (AMD EPYC), summing to 53 s.", "r²SCAN+rVV10 single point with band energies (8 atoms, 200 k-points, bands at 30 k-points): 14 s on 4 vCPUs (AMD EPYC).", "r²SCAN+rVV10 single point with density of states (8 atoms, 75 k-points, 600-point k-mesh for the density of states): 37 s on 4 vCPUs (AMD EPYC).", "r²SCAN+rVV10+SOC single point with density of states (8 atoms, 75 k-points, 600-point k-mesh for the density of states): 31 s on 16 vCPUs (AMD EPYC).", "r²SCAN+rVV10+SOC single point with band energies (8 atoms, 75 k-points, bands at 12 k-points): 16 s on 16 vCPUs (AMD EPYC).", "Together these used 38 vCPU-minutes."]}}